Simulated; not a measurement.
{"formula": "Rb2ThI5Cl", "space_group": "I4mm", "property": "spin–orbit splittings at the band edges", "method": {"name": "r²SCAN with spin–orbit coupling", "program": "dft", "known_error": "In our tests on 11 semiconductors with no atom heavier than tellurium, r²SCAN's split-off energies were typically 5% under the measured ones (in Carrier and Wei, arXiv:cond-mat/0403409), while its gaps are usually too narrow, and its spin splittings have had only one test against measurement (Sakano et al., arXiv:1205.3005)."}, "notes": ["The bands, and so the gap, were made self-consistent with spin–orbit coupling, with no atom moved.", "The remaining notes are on the crystal's structure and ground state.", "The gap of a halide in r²SCAN+rVV10 is typically 25 to 35% too narrow, by our tests.", "With spin–orbit coupling a gap in r²SCAN+rVV10 is usually too narrow, so it needn't be nearer the real one than the gap without."], "structure": {"cell": {"a": 8.458, "c": 11.13}, "sites": [["Rb", "4b", 0, 0.5, 0], ["Th", "2a", 0, 0, 0.2438], ["I", "2a", 0, 0, 0.5161], ["I", "8c", 0.2435, 0.2435, 0.7549], ["Cl", "2a", 0, 0, 0.0073]], "relaxed_in": "r²SCAN+rVV10", "starting_structure": "a calculated one from the Alexandria database"}, "values": {"r²SCAN_gap_without_the_coupling_eV": 3.33, "r²SCAN_gap_with_the_coupling_eV": 3.09, "valence_top_at": "Γ", "conduction_bottom_at": "Γ", "valence_spin_splitting_meV": 0, "valence_spin_splitting_coefficient_α_eV_Å": 0.12, "conduction_spin_splitting_meV": 0, "conduction_spin_splitting_coefficient_α_eV_Å": "under 0.05"}, "ground_state": {"method": "r²SCAN+rVV10", "program": "dft", "energy_above_hull_meV_per_atom": 42, "magnetic_order": "none"}, "notes_on_the_results": {"notes": ["Without the coupling, the valence edge at Γ has three levels within 190 meV. With it, the second pair of levels there lies 107 meV lower than the first, and the third 474 meV lower. The closest fit to one threefold level has a split-off energy of 386 meV. That doesn't count as a value, since without the coupling another level lies 490 meV lower, and the coupling here may be strong enough to mingle the two.", "Without the coupling, the conduction edge isn't a threefold level that lies clear of the other bands, so it gets no split-off energy.", "Spins at the valence edge: the band's two branches lie within 1 meV of each other. Near Γ they part by 2αk, with a linear coefficient α of 0.12 eV Å across [0 0 1] and next to nothing along it. The two branches carry next to no spin.", "Spins at the conduction edge: the band's two branches lie within 1 meV of each other. Near Γ they have no splitting that is linear in k, or one with a coefficient under 0.05 eV Å. The fit gives about 0.022, which is too small to be resolved here."]}, "run_times": {"this_property": ["r²SCAN single point, 2 runs (9 atoms): 9 s (5×5×5 k-mesh) and 12 s (3×3×3 k-mesh) on 4 vCPUs.", "r²SCAN single point with band energies, 2 runs (9 atoms, 3×3×3 k-mesh): 5 s (bands at 3 k-points) and 12 s (bands at 37 k-points) on 4 vCPUs (AMD EPYC).", "r²SCAN+SOC single point with band energies (9 atoms, 3×3×3 k-mesh, with a search for the band edges over many further k-points): 44 s on 16 vCPUs (AMD EPYC).", "Together these used 14 vCPU-minutes."]}}